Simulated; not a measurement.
{"formula": "CeAg2Si2", "space_group": "I4/mmm", "property": "phonon-limited electrical resistivity", "method": {"name": "An attempt at harmonic phonons and their coupling to each spin's electrons by linear response in PBEsol, without spin–orbit coupling", "program": "dft", "known_error": "It leaves out magnons and disorder of the spins, and in our tests it gave 0.24 to 0.79 times the measured resistivities of seven magnets that are ordered at 300 K, and Fe's current a polarisation of 21%, against 77% measured in a film (arXiv:2412.20531), but no crystal in those tests has f electrons among its bands."}, "notes": ["It's in PBEsol since we don't run r²SCAN's linear response on magnets.", "The remaining notes are on the crystal's structure and ground state.", "r²SCAN leaves the 4f electron of trivalent Ce at the Fermi level, which can make an insulator a metal. A partly filled 4f shell has several states in r²SCAN, and a calculation can end in one that is up to 0.1 eV per atom above the lowest.", "r²SCAN can give a metal moments that are too large, or that the real one lacks, and can choose the wrong order."], "caution": "The crystal's structure or ground state is in some doubt; see the notes after the results.", "structure": {"cell": {"a": 4.239, "c": 10.719}, "sites": [["Ce", "2a", 0, 0, 0], ["Ag", "4d", 0, 0.5, 0.25], ["Si", "4e", 0, 0, 0.3915]], "relaxed_in": "r²SCAN", "starting_structure": "a measured one from the Crystallography Open Database"}, "values": {"resistivity_300K_microohm_cm": null}, "measured": ["The measured Néel temperature is 8.6 K, by resistivity, on a single crystal (Scheerer et al., arXiv:1711.02965, 2017)."], "ground_state": {"method": "r²SCAN", "program": "dft", "energy_above_hull_meV_per_atom": 0, "magnetic_order": "antiferromagnetic", "kind_of_order_is_decided_in_this_method": false}, "notes_on_the_results": {"notes": ["No value is given. Its moments change by 224% with the smearing and k-points of the linear response, so they are too fragile for it. For the linear response, the crystal was first relaxed again in PBEsol, where its volume is 4.6% smaller. The moments within its atoms' spheres are 38% below the ground state's. PBEsol treats the f electrons of Ce as ordinary band electrons, which is wrong where they are nearly localised.", "The remaining notes are on the crystal's structure and ground state.", "The magnetic order is undecided, since the states that were compared may fill their orbitals differently."]}, "run_times": {"this_property": ["PBEsol single point (10 atoms, 72 k-points, spin-polarised): 9 s on 4 vCPUs (Intel Xeon).", "PBEsol single point (10 atoms, 560 k-points, spin-polarised): 12 s on 16 vCPUs (Intel Xeon).", "PBEsol relaxation (10 atoms, 200 k-points, spin-polarised, 6 steps): 11 s on 16 vCPUs (AMD EPYC).", "PBEsol DFPT electron–phonon coupling with its ground state and Boltzmann resistivity, stopped early after an imaginary phonon (10 atoms, 216 k-points, 8-point q-mesh, spin-polarised): 88 min on 60 vCPUs (Intel Xeon).", "Together these used 88 vCPU-hours."]}}